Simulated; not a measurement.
{"formula": "Y3MoO7", "space_group": "C222_1", "property": "vacancy", "of": {"defect": "O vacancy", "charge": 0}, "method": {"name": "r²SCAN+U (U = 2.7 eV on Mo) supercell, relaxed in a fixed cell", "program": "dft", "known_error": ""}, "notes": ["Only the neutral defect was calculated, though in a crystal with a gap a charged one may cost less.", "An element's sites are numbered in the order in which the structure lists them.", "The remaining notes are on the crystal's structure and ground state.", "The gap in r²SCAN+U may be too narrow, but a U on Mo or W can also open a gap in a crystal that is really a metal.", "r²SCAN+U can choose the wrong magnetic order, or give one to a crystal that really has none.", "A U can give moments to a compound with one d electron that really has none, as it does the metal SrVO₃, and VO₂, whose ions really pair."], "caution": "The crystal's structure or ground state is in some doubt; see the notes after the results.", "values": {"formation_energy_with_its_atom_put_in_its_element_eV": null, "element_as": null, "change_of_net_moment_muB": null}, "structure": {"cell": {"a": 7.446, "b": 10.436, "c": 7.406}, "sites": [["Y", "4a", 0.0251, 0, 0], ["Y", "8c", 0.2321, 0.2675, 0.7545], ["Mo", "4a", 0.5017, 0, 0], ["O", "4b", 0, 0.1306, 0.25], ["O", "4b", 0, 0.5727, 0.25], ["O", "4b", 0, 0.8631, 0.25], ["O", "8c", 0.1872, 0.375, 0.0354], ["O", "8c", 0.2026, 0.3782, 0.4736]], "relaxed_in": "r²SCAN+U (U = 2.7 eV on Mo)", "starting_structure": "a calculated one from the Alexandria database"}, "ground_state": {"method": "r²SCAN+U", "program": "dft", "energy_above_hull_meV_per_atom": 0, "magnetic_order": "ferromagnetic", "kind_of_order_is_decided_in_this_method": false}, "notes_on_the_results": {"notes": ["Its energy isn't settled. The crystal itself has a lower form, into which the defect lets it relax. With the atom put back, the supercell of 88 atoms relaxes to 6 meV per atom under the crystal, or 0.51 eV in all. There O has moved furthest, by 0.49 Å, and to within 0.1 Å the space group is Pna2_1. In a supercell of 88 atoms that repeats every 10.5 Å, the calculation gave 3.73 eV for the vacancy on O5, against O₂'s fitted energy. The vacancy is set against the supercell relaxed without it, which lies 0.51 eV under the undistorted crystal. The cell's net moment changed by +2.00 μB. A lone vacancy's energy in this crystal may be very different, so nothing here counts as a value. A learned potential (PET-OMat) finds the crystal itself ready to distort, as DFT does, so DFT started from the undistorted crystal. Other minima weren't looked for, and one may be lower.", "The remaining notes are on the crystal's structure and ground state.", "The magnetic order is undecided, since the lowest states are too close to rank with confidence.", "The gap depends on the order: in r²SCAN+U and on the same k-points, another state, with opposed spins and no net moment, has a gap that is 0.17 eV wider."]}, "run_times": {"this_property": ["The learned potential PET-OMat, relaxations of a supercell with a vacancy (87 atoms, 5 defect positions): 82 s on 16 vCPUs (Intel Xeon).", "r²SCAN+U relaxation in a fixed cell, 14 runs (9 k-points, spin-polarised): from 3.5 min (88 atoms, 10 steps) to 13 min (87 atoms, 38 steps) on 16 vCPUs (AMD EPYC), summing to 1.7 h.", "r²SCAN+U single point, 2 runs (22 atoms, spin-polarised): 22 s (36 k-points) and 31 s (64 k-points) on 4 vCPUs (AMD EPYC).", "r²SCAN+U single point, 2 runs (16 k-points, spin-polarised): 1.9 min (87 atoms) and 1.9 min (88 atoms) on 16 vCPUs (AMD EPYC).", "Together these used 29 vCPU-hours.", "Its runs, timed or not, include those on the perfect crystal, but not any shared ones behind its element's energy."]}}